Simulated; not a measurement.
{"formula": "LaPt3In2", "space_group": "Pnma", "property": "electric field gradients and quadrupole couplings", "method": {"name": "r²SCAN", "program": "dft", "known_error": "These runs use's own PAW data, which differ from the ground state's."}, "notes": ["The gradients are for atoms at rest. Vzz is the tensor's principal value of largest size. A coupling is the size of eQVzz/h, for the isotope's tabulated quadrupole moment Q (Stone, IAEA, INDC(NDS)-0833, 2021). A site's number counts its element's sites in the structure's order.", "Spin–orbit coupling is left out, which can move the gradients at and beside Pt and In. In our tests it moved some heavy elements' by next to nothing, and Bi's in Bi₂Se₃ by over half.", "At La, In1 and In2, a coarser mesh of k-points may change the gradient by up to a quarter, or by 0.04 × 10²¹ V/m² where it is small."], "caution": "Some of these results are doubtful; see the notes after them.", "structure": {"cell": {"a": 10.333, "b": 4.619, "c": 10.177}, "sites": [["La", "4c", 0.2305, 0.25, 0.0572], ["Pt", "4c", 0.1204, 0.25, 0.3639], ["Pt", "4c", 0.2419, 0.25, 0.7615], ["Pt", "4c", 0.4713, 0.25, 0.6011], ["In", "4c", 0.0162, 0.25, 0.6195], ["In", "4c", 0.3968, 0.25, 0.3406]], "relaxed_in": "r²SCAN", "starting_structure": "a guess, made by putting other elements into another crystal's structure, and relaxing or resizing it with learned potentials"}, "values": {"sites": {"La": {"Vzz_1e21_V_per_m2": 6.65, "asymmetry": 0.31, "isotope": "139La", "quadrupole_coupling_size_MHz": 33.1, "highest_NQR_line_MHz": 7.03}, "Pt1": {"Vzz_1e21_V_per_m2": 18.5, "asymmetry": 0.02, "Vzz_axis": "at 79° to its shortest bond (to In)"}, "Pt2": {"Vzz_1e21_V_per_m2": 21.7, "asymmetry": 0.0, "Vzz_axis": "along c (towards a neighbouring La)"}, "Pt3": {"Vzz_1e21_V_per_m2": -5.45, "asymmetry": 0.17, "Vzz_axis": "towards a neighbouring Pt"}, "In1": {"Vzz_1e21_V_per_m2": -4.37, "asymmetry": 0.83, "isotope": "115In", "quadrupole_coupling_size_MHz": 81.6, "highest_NQR_line_MHz": 12.8}, "In2": {"Vzz_1e21_V_per_m2": 11.8, "asymmetry": 0.13, "isotope": "115In", "quadrupole_coupling_size_MHz": 220, "highest_NQR_line_MHz": 36.7}}}, "ground_state": {"method": "r²SCAN", "program": "dft", "energy_above_hull_meV_per_atom": 0, "magnetic_order": "none"}, "notes_on_the_results": {"notes": ["By Löwdin's projections in the DFT code, Pt1's d orbitals hold 9.12 electrons, and dxy + dx²−y² − (dxz + dyz)/2 − dz² is −0.06, with z along the axis of Vzz; Pt2's d orbitals hold 9.05 electrons, and dxy + dx²−y² − (dxz + dyz)/2 − dz² is −0.02, with z along the axis of Vzz; Pt3's d orbitals hold 9.09 electrons, and dxy + dx²−y² − (dxz + dyz)/2 − dz² is −0.04, with z along the axis of Vzz. These counts move charge from anions to cations, so they compare only between sites with like neighbours, and to about 0.03 electron. A positive imbalance makes Vzz more positive, but uneven p orbitals, which aren't counted, often outweigh it.", "The gradient at Pt1, Pt2 and Pt3 is what is left of large parts that cancel.", "We haven't compared a gradient at Pt1, Pt2 and Pt3 with measurement, so the known error doesn't cover it.", "Where the asymmetry is near 1, Vzz's sign and axis say little."]}, "run_times": {"this_property": ["r²SCAN single point with electric field gradients (24 atoms, 400 k-points): 61 s on 16 vCPUs (Intel Xeon).", "r²SCAN single point with electric field gradients on a coarser k-mesh as a check (24 atoms, 192 k-points): 3.2 min on 4 vCPUs (Intel Xeon).", "r²SCAN single point (24 atoms, 192 k-points): 79 s on 16 vCPUs (Intel Xeon).", "Together these used 50 vCPU-minutes."]}}